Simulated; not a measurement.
{"formula": "ZnS", "space_group": "P3m1", "property": "second-order optical susceptibility", "method": {"name": "r²SCAN perturbation theory to third order, for the electrons at low frequency with the ions held", "program": "The DFT code, with our own scripts for the figures over directions", "known_error": "In our tests on 17 crystals with gaps over 1.5 eV in r²SCAN, a main entry was typically 15% from the one measured with infrared light and at worst 3 times it, in NaNO₂, and small entries were far rougher."}, "notes": ["The response has local fields but no excitons, and keeps r²SCAN's own gap, which is about 2.7 eV on its k-mesh, though a mesh can miss the band edges.", "d is half of χ⁽²⁾, in Voigt's notation with x along a and z along c. Symmetry, and Kleinman's at low frequency, gives the entries that aren't listed, and all change sign in the inverted crystal.", "A powder's d is Kurtz and Perry's root mean square over orientations, which ignores phase matching. The largest d is a size, without its sign.", "The remaining notes are on the crystal's structure and ground state.", "The gap in r²SCAN is typically 20 to 30% too narrow, by our tests."], "structure": {"cell": {"a": 3.81, "c": 43.599}, "sites": [["Zn", "1a", 0, 0, 0], ["Zn", "1a", 0, 0, 0.1429], ["Zn", "1a", 0, 0, 0.2859], ["Zn", "1a", 0, 0, 0.5001], ["Zn", "1a", 0, 0, 0.7143], ["Zn", "1b", "1/3", "2/3", 0.2144], ["Zn", "1b", "1/3", "2/3", 0.4286], ["Zn", "1b", "1/3", "2/3", 0.5716], ["Zn", "1b", "1/3", "2/3", 0.7857], ["Zn", "1b", "1/3", "2/3", 0.9287], ["Zn", "1c", "2/3", "1/3", 0.0715], ["Zn", "1c", "2/3", "1/3", 0.3573], ["Zn", "1c", "2/3", "1/3", 0.643], ["Zn", "1c", "2/3", "1/3", 0.8572], ["S", "1a", 0, 0, 0.0894], ["S", "1a", 0, 0, 0.2324], ["S", "1a", 0, 0, 0.4465], ["S", "1a", 0, 0, 0.6608], ["S", "1a", 0, 0, 0.9465], ["S", "1b", "1/3", "2/3", 0.1608], ["S", "1b", "1/3", "2/3", 0.3751], ["S", "1b", "1/3", "2/3", 0.5181], ["S", "1b", "1/3", "2/3", 0.7322], ["S", "1b", "1/3", "2/3", 0.8751], ["S", "1c", "2/3", "1/3", 0.0179], ["S", "1c", "2/3", "1/3", 0.3037], ["S", "1c", "2/3", "1/3", 0.5894], ["S", "1c", "2/3", "1/3", 0.8036]], "relaxed_in": "r²SCAN", "starting_structure": "a calculated one from the Materials Project"}, "values": {"powder_d_pm_per_V": 5.99, "largest_d_with_pump_and_harmonic_polarised_alike_pm_per_V": 11.5, "light_polarised_for_that_d": "along c", "d_pm_per_V": {"d33": -11.5, "d31": 5.3, "d22": 0.0}, "refractive_indices_for_light_polarised": {"across c": 2.326, "along c": 2.332}, "miller_ratio_pm_per_V": 0.069}, "measured": ["Measured on ZnS (wurtzite, P63mc): refractive index 2.36 (at 589 nm, in the basal plane).", "Measured on ZnS (P63mc): refractive index 2.372 (single crystal, at 589 nm, along c, 298 K, uniaxial crystal).", "Measured on ZnS (wurtzite, P63mc): refractive index 2.25 (at 5000 nm, in the basal plane).", "Measured on ZnS (P63mc): refractive index 2.368 (single crystal, at 600 nm, along c, uniaxial crystal).", "Measured on ZnS (hexagonal, P63mc): refractive index 2.36 (at 633 nm, along c)."], "ground_state": {"method": "r²SCAN", "program": "dft", "energy_above_hull_meV_per_atom": 0, "magnetic_order": "none"}, "notes_on_the_results": {"notes": ["Miller's ratio is the powder's d over the cube of the mean linear susceptibility. The run bounds its own numerical error at 0.01 pm/V in an entry of d."]}, "run_times": {"this_property": ["r²SCAN DFPT Raman tensors and χ⁽²⁾ with their ground state (28 atoms, 36 k-points, 121-point k-mesh for the density and further k-points of its own for the field's response): 13 min on 16 vCPUs (AMD EPYC)."]}}